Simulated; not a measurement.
{"formula": "LaGe", "space_group": "Cmcm", "property": "plasma frequency and Fermi velocity", "method": {"name": "r²SCAN", "program": "The DFT code and BoltzTraP2 26.3.1", "known_error": "In our tests on 28 metals, its plasma frequencies missed the measured ones by 13% in the median and were mostly too high, most of all in the magnets Fe and FeSn, at 1.7 and 2.6 times the measured."}, "notes": ["BoltzTraP2 interpolated the bands from 432 irreducible k-points. The sums over the Fermi surface are at 300 K, without spin–orbit coupling. The plasma frequency is Drude's, unscreened. All electrons are taken to have one mean free path λ, which isn't calculated. Correlations that make electrons heavier are left out.", "These are the figures of the magnetic order that is given, and can change much with that order.", "The remaining notes are on the crystal's structure and ground state.", "A crystal with this formula and space group has been made, but this one began from another, predicted structure, and needn't have the same arrangement of atoms."], "caution": "The crystal's structure or ground state is in some doubt; see the notes after the results.", "structure": {"cell": {"a": 4.578, "b": 11.439, "c": 4.13}, "sites": [["La", "4c", 0, 0.1404, 0.25], ["Ge", "4c", 0, 0.4254, 0.25]], "relaxed_in": "r²SCAN", "starting_structure": "a calculated one from the Alexandria database"}, "values": {"plasma_frequency_eV": 2.95, "rms_fermi_velocity_1e5_m_per_s": 4.09, "resistivity_times_mean_free_path_1e-16_ohm_m2": 24.0, "lowest_plasma_frequency_eV": 2.06, "highest_plasma_frequency_eV": 4.05, "resistivity_times_mean_free_path_along_best_axis_1e-16_ohm_m2": 13.0, "resistivity_times_mean_free_path_along_worst_axis_1e-16_ohm_m2": 49.8}, "ground_state": {"method": "r²SCAN", "program": "dft", "energy_above_hull_meV_per_atom": 11, "magnetic_order": "antiferromagnetic"}, "notes_on_the_results": {"notes": ["The plasma frequency is 4.05 eV along c, 2.36 along a and 2.06 along b, with a root mean square of 2.95. On their own k-mesh, these sums have 0.54 states per eV and atom at the Fermi level.", "The resistivity times λ is 13.0 × 10⁻¹⁶ Ω m² along c, 35.9 along a and 49.8 along b, with a harmonic mean of 24.0.", "The remaining notes are on the crystal's structure and ground state.", "The crystal lies 11 meV per atom above another structure of this formula, a measured one (COD 7222537) in space group Cmcm too but with its atoms arranged differently.", "Only some starts reach its moments, and DFT often gives such a metal moments that the real one lacks, so this one's may not be real."]}, "run_times": {"this_property": ["r²SCAN single point with band energies, 5 runs (8 atoms, 972 k-points, spin-polarised): from 34 s (bands at 72 k-points) to 2.5 min (bands at 320 k-points) on 16 vCPUs (Intel Xeon), summing to 7.7 min.", "BoltzTraP2, band interpolation and Boltzmann transport, 3 runs (8 atoms, 10 bands): from 3 s (72 irreducible k-points) to 6 s (432 irreducible k-points) on 4 vCPUs (AMD EPYC), summing to 13 s.", "Together these used 2.1 vCPU-hours."]}}